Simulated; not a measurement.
{"formula": "Sc2Ir4GaSi3", "space_group": "P-4m2", "property": "electric field gradients and quadrupole couplings", "method": {"name": "r²SCAN", "program": "dft", "known_error": "These runs use's own PAW data, which differ from the ground state's."}, "notes": ["The gradients are for atoms at rest. Vzz is the tensor's principal value of largest size. A coupling is the size of eQVzz/h, for the isotope's tabulated quadrupole moment Q (Stone, IAEA, INDC(NDS)-0833, 2021). A site's number counts its element's sites in the structure's order.", "Spin–orbit coupling is left out, which can move the gradients at and beside Ir. In our tests it moved some heavy elements' by next to nothing, and Bi's in Bi₂Se₃ by over half."], "caution": "Some of these results are doubtful; see the notes after them.", "structure": {"cell": {"a": 4.026, "c": 9.904}, "sites": [["Sc", "2g", 0, 0.5, 0.248], ["Ir", "1a", 0, 0, 0], ["Ir", "1b", 0.5, 0.5, 0], ["Ir", "2g", 0, 0.5, 0.6396], ["Ga", "1c", 0.5, 0.5, 0.5], ["Si", "1d", 0, 0, 0.5], ["Si", "2g", 0, 0.5, 0.8704]], "relaxed_in": "r²SCAN", "starting_structure": "a calculated one from the Alexandria database"}, "values": {"sites": {"Sc": {"Vzz_1e21_V_per_m2": 2.04, "asymmetry": 0.01, "isotope": "45Sc", "quadrupole_coupling_size_MHz": 10.9, "highest_NQR_line_MHz": 2.33}, "Ir1": {"Vzz_1e21_V_per_m2": 18.0, "asymmetry": 0.0, "Vzz_axis": "along c", "isotope": "191Ir", "quadrupole_coupling_size_MHz": 355, "highest_NQR_line_MHz": 177}, "Ir2": {"Vzz_1e21_V_per_m2": 18.4, "asymmetry": 0.0, "Vzz_axis": "along c", "isotope": "191Ir", "quadrupole_coupling_size_MHz": 362, "highest_NQR_line_MHz": 181}, "Ir3": {"Vzz_1e21_V_per_m2": 10.6, "asymmetry": 0.07, "Vzz_axis": "at right angles to c", "isotope": "191Ir", "quadrupole_coupling_size_MHz": 210, "highest_NQR_line_MHz": 105}, "Ga": {"Vzz_1e21_V_per_m2": -1.74, "asymmetry": 0.0, "isotope": "69Ga", "quadrupole_coupling_size_MHz": 7.19, "highest_NQR_line_MHz": 3.59}, "Si1": {"Vzz_1e21_V_per_m2": -0.57, "asymmetry": 0.0}, "Si2": {"Vzz_1e21_V_per_m2": -2.85, "asymmetry": 0.05}}}, "ground_state": {"method": "r²SCAN", "program": "dft", "energy_above_hull_meV_per_atom": 73, "magnetic_order": "none"}, "notes_on_the_results": {"notes": ["By Löwdin's projections in the DFT code, Ir1's d orbitals hold 8.14 electrons, and dxy + dx²−y² − (dxz + dyz)/2 − dz² is −0.20, with z along the axis of Vzz; Ir2's d orbitals hold 8.14 electrons, and dxy + dx²−y² − (dxz + dyz)/2 − dz² is −0.18, with z along the axis of Vzz; Ir3's d orbitals hold 8.21 electrons, and dxy + dx²−y² − (dxz + dyz)/2 − dz² is −0.06, with z along the axis of Vzz. These counts move charge from anions to cations, so they compare only between sites with like neighbours, and to about 0.03 electron. A positive imbalance makes Vzz more positive, but uneven p orbitals, which aren't counted, often outweigh it.", "The gradient at Ir1, Ir2 and Ir3 is less sure than the known error says.", "At Sc, Ga, Si1 and Si2, a coarser mesh of k-points may change the gradient by up to a quarter, or by 0.04 × 10²¹ V/m² where it is small."]}, "run_times": {"this_property": ["r²SCAN single point with electric field gradients (10 atoms, 2,400 k-points): 2.4 min on 4 vCPUs (Intel Xeon).", "r²SCAN single point with electric field gradients on a coarser k-mesh as a check (10 atoms, 1,152 k-points): 78 s on 4 vCPUs (Intel Xeon).", "r²SCAN single point (10 atoms, 576 k-points): 39 s on 4 vCPUs (Intel Xeon).", "Together these used 17 vCPU-minutes."]}}